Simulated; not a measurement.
{"step": "CH3C(CH)CH2* → CH3C(CH)CH* + H*", "face": "Al₃Sc(111)", "about": "Part of a network of reactions for the thermal atomic layer deposition of Al3Sc on itself. The slab was cut from the crystal at rev-vdW-DF2's lattice (a = 4.094 Å), and is 7.3 Å thick, with its lowest 50% of atoms held and Al and Sc outermost. In rev-vdW-DF2 it had the lowest surface energy of 9 endings of 5 low-index faces that aren't polar, each in its smallest cell, at chemical potentials midway between those of the film's equilibria with its two neighbouring solids. In rev-vdW-DF2's tests of this slab with Cl, CO and an adatom, a finer k-mesh than the energies' moved an energy of adsorption by up to 0.03 eV (2.3%), a wider cell (where the site was the same) by 0.04 eV (2.8%), and more held layers by 0.11 eV (7.6%), where the percentages are of those energies' mean size.", "method": "Plane-wave PAW DFT in our DFT code. rev-vdW-DF2 made the structures and vibrations, from starts that learned potentials proposed, and r²SCAN+rVV10, optB88-vdW and RPBE are single points on those structures. optB88-vdW is close kin to rev-vdW-DF2, so their agreement shows little, and RPBE has no dispersion, so it binds large fragments too weakly. A star marks what is adsorbed. Each fragment is alone in its cell on a clean face, where a film that grows is crowded and rough. Energies are electronic, with no zero-point energy unless they say so. The slab is Al48Sc16, with its lowest 32 atoms held, in a cell of 1.16 nm² by 25 Å, with a dipole correction. Its k-mesh is 2×2 shifted for structures and 3×3 shifted for energies, which are extrapolated from a Gaussian smearing of 0.2 eV. Each energy had a search for lower electronic states. rev-vdW-DF2's also tested for a magnet, and the other methods have spin only where it found one. Wavenumbers are with the slab held still, so by the reduced mass the stretch of a bond to one of its atoms is too low, by up to about half where that atom is much the lighter. Reactants and products are each at their lowest found, and apart, from runs that aren't among those timed here. Atoms count as bonded within 1.22 times the sum of their covalent radii plus 0.1 Å, and hollows of different stacking aren't told apart.", "search": "The learned potential PET-MAD began 18 scans and 40 guesses with the bonds half made, and refined the lowest, which it also tried at 24 other places. Another learned potential climbed from 32 copies of the lowest tops. DFT tried 2 of the lowest paths, and a lower one may exist. Moves between sites and conformers are taken to be faster than the step. One calculator jumped between all these structures, which is the likely cause of any warning on its trajectory's energy.", "known_errors": ["Against 15 barriers of small molecules on Ru, Rh, Ir and NiAl, derived from measurements (three are those of functionals that match molecular beams, one of them RPBE), the mean absolute error was 0.41 eV (46% of the mean size) in rev-vdW-DF2, 0.50 (55%) in r²SCAN+rVV10, 0.35 (39%) in optB88-vdW and 0.16 (18%) in RPBE. On average rev-vdW-DF2 put the 7 from the gas 0.56 eV (77%) too low, the 5 splittings on the surface 0.29 eV (31%) too low and the 3 recombinations 0.28 eV (22%) too high. In rev-vdW-DF2, 29 differences between them of over 0.2 eV (0.87 on average) were 58% off, and 86% had the right sign. So rev-vdW-DF2 missed our pass mark (0.2 eV and 25%, with differences under 50% off and 85% right in sign). RPBE met it. Trends between faces are barely tested. No measured case had a halogen, a precursor or a large ligand, or was on Mo or a silicide.", "A random 162 steps were searched again on PET-MAD alone, about three times as hard and from another seed. In rev-vdW-DF2 its top was over 0.1 eV lower (about 14% of a typical barrier) in 24, and that much higher in 11. Only 10 of the lower ones were converged saddles that lead to the products, and those were at most 0.5 eV lower.", "As a test of the program alone, VASP made r²SCAN+rVV10 single points on the same structures for 1099 steps of smaller fragments without spin. Its barriers differed from our DFT code's by a mean 0.004 eV (0.6% of their mean size), and by at most 0.03."], "outcome": "The top is a saddle that was converged on DFT's forces, with a negative curvature along its mode. DFT relaxations from its two sides gave the structures before and after it. Those could stop at 0.05 eV/Å, so either may be a shelf and no true minimum.", "top_above_the_reactants_eV": {"rev-vdW-DF2": 0.47, "r²SCAN+rVV10": 0.48, "optB88-vdW": 0.48, "RPBE": 0.55, "range": "0.08 eV, 16% of their mean size (0.01 eV without RPBE)"}, "reaction_energy_eV": {"rev-vdW-DF2": -0.43, "r²SCAN+rVV10": -0.48, "optB88-vdW": -0.45, "RPBE": -0.33, "range": "0.15 eV, 36% of their mean size (0.05 eV without RPBE)", "signs": "agree"}, "rates": {"about": "By transition-state theory, at kT/h over the highest in free energy of the top and the two sides, with no tunnelling, diffusion or count of equivalent paths. Where two fragments meet, a constant is per site, and is to be multiplied by both coverages. The adsorbate's atoms vibrate harmonically on a rigid slab, with imaginary modes and those under 50 cm⁻¹ raised to that, which understates the entropy of what is loosely bound.", "°C": [200, 300, 400], "forward": {"rev-vdW-DF2_zero_point_change_to_the_top_eV": -0.14, "rev-vdW-DF2_prefactor_over_the_top_at_300_°C_per_s": "8.8e+12", "log10_rate_constant_per_s": {"rev-vdW-DF2": [9.4, 10.1, 10.5], "r²SCAN+rVV10": [9.3, 10.0, 10.5], "optB88-vdW": [9.3, 10.0, 10.5], "RPBE": [8.6, 9.4, 9.9], "range": [0.8, 0.7, 0.6], "range_without_RPBE": [0.1, 0.1, 0.0]}}, "backward": {"rev-vdW-DF2_zero_point_change_to_the_top_eV": -0.01, "rev-vdW-DF2_prefactor_over_the_top_at_300_°C_per_s": "7.8e+12", "log10_rate_constant_per_s": {"rev-vdW-DF2": [3.4, 5.1, 6.3], "r²SCAN+rVV10": [2.8, 4.6, 5.8], "optB88-vdW": [3.1, 4.8, 6.1], "RPBE": [3.6, 5.2, 6.4], "range": [0.8, 0.6, 0.6], "range_without_RPBE": [0.6, 0.5, 0.5]}}}, "in_rev-vdW-DF2": {"apart": {"CH3C(CH)CH2*": "C to 1 Al and 1 Sc (×2); C to 1 Sc", "CH3C(CH)CH*": "C to 1 Al and 1 Sc; C to 1 Sc; C to 2 Al and 1 Sc", "H*": "H to 2 Al and 1 Sc"}, "along_the_path": {"before": {"eV_against_the_top_on_the_structures_mesh": -0.47, "parting_C4–H5_Å": 1.1, "bonded": "C to 1 Al and 1 Sc (×2); C to 1 Sc"}, "top": {"eV_against_the_top_on_the_structures_mesh": 0.0, "parting_C4–H5_Å": 1.53, "bonded": "C to 2 Al and 1 Sc; C to 1 Sc; C to 1 Al and 1 Sc; H to 1 Al and 1 Sc"}, "after": {"eV_against_the_top_on_the_structures_mesh": -0.6, "parting_C4–H5_Å": 2.63, "bonded": "C to 2 Al and 1 Sc; C to 1 Sc; C to 1 Al and 1 Sc; H to 2 Al and 1 Sc"}}, "at_the_top": {"bonds_to_the_slab_Å": {"C1–Al(s)": [2.02, 2.4], "C1–Sc(s)": [2.38], "C3–Sc(s)": [2.46], "C4–Al(s)": [2.08], "C4–Sc(s)": [2.37], "H5–Al(s)": [1.84], "H5–Sc(s)": [1.97]}, "own_bonds_Å": {"C1–C3": 1.43, "C3–C4": 1.43, "C3–C7": 1.51}, "bader_charge_e": -2.32, "bader_charges_e": {"C1": -1.1, "C3": -0.07, "C4": -0.76, "C7": 0.02}, "work_function_eV": {"clean": 4.43, "with_it": 4.03}, "d_band_centre_of_the_bonded_atoms_when_clean_eV": 1.95, "largest_move_of_a_slab_atom_Å": 0.24, "wavenumbers_cm-1": "831i 62 95 131 248 263 294 332 531 548 605 713 760 871 981 990 1013 1074 1127 1286 1325 1334 1351 1428 1432 2909 2921 2980 2982 3018", "structure_Å": "C1 0.00 0.00 1.38; H2 -0.37 0.87 1.96; C3 0.75 -0.91 2.18; C4 1.11 -2.19 1.66; H5 2.51 -2.15 1.05; H6 1.51 -2.90 2.39; C7 1.28 -0.48 3.53; H8 2.20 0.12 3.41; H9 1.52 -1.34 4.17; H10 0.55 0.16 4.05; Sc(s) 1.78 -0.69 -0.05; Al(s) -1.24 -0.63 -0.08; Al(s) 0.40 1.88 -0.05; Al(s) 0.24 -3.20 0.07; Al(s) 3.40 -3.19 -0.18"}}, "run_times": ["a search for a fragment's poses with the learned potential PET-MAD (74 atoms): 579 s on 16 vCPUs (Intel Xeon).", "a search for a step's saddles with the learned potential PET-MAD (74 atoms): 819 s on 16 vCPUs (AMD EPYC).", "rev-vdW-DF2 search for a saddle and its ends in our DFT code, with the learned potential PET-MAD choosing the steps (74 atoms): 452 s on 16 vCPUs (AMD EPYC).", "rev-vdW-DF2 relaxation of a slab in our DFT code (64 atoms): 17 s on 16 vCPUs (AMD EPYC).", "rev-vdW-DF2 single point on a slab in our DFT code, with a search for lower electronic states, 3 runs (64 to 74 atoms): 14 to 185 s each on 16 vCPUs (AMD EPYC, Intel Xeon).", "r²SCAN+rVV10 single point on a slab in our DFT code, with a search for lower electronic states, 2 runs (64 to 74 atoms): 59 to 81 s each on 16 vCPUs (AMD EPYC).", "optB88-vdW single point on a slab in our DFT code, with a search for lower electronic states, 2 runs (64 to 74 atoms): 23 to 92 s each on 16 vCPUs (AMD EPYC, Intel Xeon).", "RPBE single point on a slab in our DFT code, with a search for lower electronic states, 2 runs (64 to 74 atoms): 12 to 20 s each on 16 vCPUs (AMD EPYC).", "searches for saddles and their ends with a learned potential, and not DFT (74 atoms): 13 s on one shared H100.", "rev-vdW-DF2 force constants of an adsorbate by finite differences in our DFT code, 2 runs (74 atoms): 233 to 290 s each on 16 vCPUs (AMD EPYC)."]}